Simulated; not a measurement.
{"material": "amorphous Al₃₄La₂₆Hf₂₅Lu₁₅ oxide", "family": "amorphous high-κ oxides", "design": {"base": "Al", "second": "Lu", "second_percent": 15, "third": "Hf", "third_percent": 25, "fourth": "La", "fourth_percent": 26, "nitrogen": 0}, "nominal_atomic_percent": {"Al": 12.95, "Hf": 9.52, "La": 9.9, "Lu": 5.71, "O": 61.9}, "method": "One cell of this glass, which learned potentials quenched from the melt and DFT then relaxed. One cell's values scatter about the glass's. Springs kept the hot anions from pairing. So fast a quench leaves more disorder than a real glass has, and the composition may really crystallise or unmix. VASP then calculated the cells in r²SCAN+rVV10 at one k-point, without spin. A cell counts as relaxed if no force is over 0.15 eV/Å. A learned potential proposes how the ions follow a strain or a field, and directions in which it slides are pinned. That can leave one cell's modulus a fifth too high. The moduli are Voigt's averages, an upper bound. Neighbours are counted within 1.32 times the cation's usual distance to its three nearest anions, and their means are over the cations. The mean bond length averages each kind of bond's median. The formation energy is from the elements' crystals and molecules, whose runs had their own cutoff and k-meshes, with no correction. The electrons' responses are plain r²SCAN's. The spectrum is of independent electrons on a finer mesh, with the empty bands raised by HSE06's shift. Tauc's line is fitted where α is 30,000 to 200,000 per cm, and no gap is given where it ends well below the cells' lowest transitions. The index is at 633 nm, from ε∞ in a finite field, with that spectrum's dispersion.", "check_against_measurements": {"summary": "Against measurements on dense films and bulk glasses of oxides and oxynitrides, this method's mean error, and its root-mean-square error in a change, were: density 1% low and 5% (45 cases); Young's modulus 18% low and 21% (29 cases); index 1% high and 3% (34 cases); dielectric constant κ 3% low and 37% (76 cases); Tauc gap 13% low and 23% (31 cases, and 1 with no value). Over amorphous materials of all sorts, they were 1% high and 2% for 50 bond lengths, and 1% high and 13% for 53 coordination numbers. No formation energy or thermal conductivity was compared.", "properties": {"density": {"bar": "met", "least_change_taken_as_resolved": "12%"}, "Young's modulus": {"bar": "missed, with an error in a change of 21% (23% among films), against a bar of 11% and 64% for predicting no change", "least_change_taken_as_resolved": "26%"}, "refractive index": {"bar": "missed, with an error in a change of 4.1% among films, against a bar of 3.5% and 19% for predicting no change", "least_change_taken_as_resolved": "7%"}, "dielectric constant κ": {"bar": "missed, with an error in a change of 37% (45% among films), against a bar of 15% and 90% for predicting no change", "least_change_taken_as_resolved": "57%"}, "Tauc gap": {"bar": "missed, with an error in a change of 23%, against a bar of 9% and 39% for predicting no change", "least_change_taken_as_resolved": "26%"}, "mean bond length": {"bar": "missed, with an error in a change of 2.7% among films, against a bar of 2% and 22% for predicting no change", "least_change_taken_as_resolved": "4%"}, "mean coordination number": {"bar": "missed, with an error in a change of 13% (15% among films), against a bar of 10% and 69% for predicting no change", "least_change_taken_as_resolved": "17%"}}}, "atoms_in_the_cell": {"Al": 13, "Hf": 10, "La": 10, "Lu": 5, "O": 62}, "density_g_per_cm3": 6.602, "youngs_modulus_gpa": 101.452, "mean_coordination": 5.842, "mean_bond_length_angstrom": 2.174, "formation_energy_ev_per_atom": -3.583, "static_dielectric_constant": 17.677, "refractive_index": 1.931, "tauc_gap_ev": 5.463, "bulk_modulus_gpa": 89.936, "shear_modulus_gpa": 38.663, "electronic_dielectric_constant": 3.635, "hse06_gap_between_levels_at_gamma_ev": 4.99, "failures": [], "structure_from_the_learned_potential": {"cubic_cell_side_angstrom": 11.075, "positions_angstrom": {"Al": [[6.24, 8.925, 9.752], [7.27, 4.471, 7.68], [9.592, 5.388, 5.887], [3.323, 10.05, 9.619], [2.749, 7.199, 8.99], [1.963, 1.001, 0.984], [1.012, 4.837, 2.068], [2.634, 5.159, 10.717], [10.063, 5.99, 8.663], [10.389, 10.687, 6.254], [9.562, 4.685, 3.109], [9.089, 9.82, 10.795], [7.198, 3.531, 1.673]], "Hf": [[10.191, 10.666, 2.495], [4.558, 5.657, 7.427], [8.069, 6.624, 0.578], [2.201, 0.382, 6.729], [7.148, 9.19, 3.427], [4.629, 2.761, 6.01], [4.1, 3.551, 2.447], [10.428, 7.442, 3.668], [0.501, 0.492, 9.493], [7.01, 0.735, 0.741]], "La": [[4.728, 8.959, 6.588], [1.004, 2.15, 3.872], [4.602, 7.474, 1.251], [7.869, 1.917, 4.708], [2.72, 6.303, 4.467], [0.399, 7.688, 0.101], [6.655, 0.788, 8.137], [10.13, 3.362, 10.854], [6.395, 5.703, 4.233], [5.361, 3.471, 10.101]], "Lu": [[8.27, 8.026, 6.912], [1.487, 4.774, 7.673], [9.843, 2.5, 7.588], [0.552, 8.104, 7.312], [1.916, 9.559, 3.77]], "O": [[6.712, 8.946, 5.288], [9.785, 1.17, 3.576], [9.102, 9.237, 3.498], [9.422, 5.815, 10.404], [10.725, 3.694, 2.262], [6.687, 9.163, 8.047], [6.066, 5.188, 8.736], [2.208, 4.211, 3.21], [10.947, 5.988, 6.855], [3.663, 10.844, 8.054], [8.646, 6.728, 5.063], [0.907, 6.471, 9.137], [1.103, 0.223, 2.366], [6.878, 4.981, 0.83], [5.217, 3.355, 4.118], [2.92, 1.96, 2.063], [0.867, 6.526, 2.423], [0.938, 7.915, 4.861], [0.51, 10.432, 7.621], [6.138, 4.43, 6.304], [8.533, 5.684, 7.48], [5.896, 1.233, 10.274], [8.999, 11.05, 1.005], [5.768, 2.523, 1.607], [2.903, 1.781, 5.473], [0.234, 8.922, 2.446], [9.218, 6.205, 2.295], [2.848, 6.904, 10.835], [6.697, 7.549, 2.478], [10.65, 4.188, 8.662], [6.585, 10.844, 2.482], [8.153, 2.414, 0.75], [3.274, 4.406, 6.317], [9.815, 1.33, 9.392], [4.487, 7.426, 8.468], [4.902, 2.556, 7.98], [6.587, 7.527, 10.709], [9.073, 0.747, 6.492], [4.855, 6.732, 5.709], [2.393, 0.028, 10.664], [3.846, 4.353, 0.577], [2.114, 8.836, 9.104], [2.472, 6.759, 7.152], [6.033, 1.232, 5.917], [0.633, 0.151, 5.17], [10.611, 5.34, 4.355], [9.783, 7.788, 8.481], [9.903, 9.042, 6.11], [7.444, 10.225, 10.317], [7.985, 3.895, 3.212], [4.491, 5.632, 2.888], [2.888, 9.901, 5.632], [0.721, 1.802, 0.04], [3.191, 4.936, 9.051], [3.439, 8.308, 3.098], [4.71, 9.431, 10.462], [9.185, 8.316, 0.569], [7.806, 2.928, 8.295], [9.207, 3.62, 5.797], [1.057, 1.838, 7.845], [10.774, 9.933, 10.353], [1.104, 4.767, 0.326]]}}, "structure_relaxed_by_dft": {"cubic_cell_side_angstrom": 11.068, "positions_angstrom": {"Al": [[6.245, 8.937, 9.767], [7.26, 4.47, 7.693], [9.611, 5.365, 5.896], [3.331, 10.057, 9.58], [2.735, 7.209, 8.972], [1.966, 1.0, 0.947], [1.004, 4.83, 2.092], [2.612, 5.176, 10.715], [10.07, 5.994, 8.667], [10.379, 10.673, 6.202], [9.549, 4.68, 3.144], [9.094, 9.859, 10.772], [7.172, 3.577, 1.68]], "Hf": [[10.168, 10.631, 2.448], [4.539, 5.615, 7.439], [8.07, 6.665, 0.615], [2.194, 0.376, 6.713], [7.129, 9.21, 3.422], [4.625, 2.747, 5.988], [4.1, 3.564, 2.461], [10.415, 7.438, 3.696], [0.49, 0.486, 9.473], [7.022, 0.782, 0.746]], "La": [[4.721, 8.919, 6.602], [1.006, 2.112, 3.828], [4.612, 7.34, 1.248], [7.834, 1.873, 4.652], [2.695, 6.273, 4.51], [0.364, 7.638, 0.117], [6.619, 0.786, 8.131], [10.131, 3.361, 10.857], [6.409, 5.725, 4.266], [5.329, 3.48, 10.11]], "Lu": [[8.278, 8.019, 6.909], [1.476, 4.689, 7.704], [9.815, 2.47, 7.566], [0.594, 8.113, 7.257], [1.926, 9.54, 3.752]], "O": [[6.715, 8.897, 5.281], [9.774, 1.12, 3.564], [9.074, 9.216, 3.473], [9.448, 5.861, 10.433], [10.706, 3.692, 2.278], [6.688, 9.168, 8.054], [6.065, 5.179, 8.756], [2.206, 4.197, 3.228], [10.958, 5.966, 6.866], [3.689, 10.882, 8.03], [8.655, 6.696, 5.072], [0.924, 6.435, 9.149], [1.089, 0.213, 2.312], [6.837, 5.049, 0.882], [5.242, 3.335, 4.117], [2.914, 1.974, 2.026], [0.871, 6.521, 2.433], [0.958, 7.894, 4.871], [0.478, 10.451, 7.596], [6.128, 4.422, 6.316], [8.533, 5.676, 7.485], [5.882, 1.253, 10.276], [9.022, 0.064, 0.95], [5.753, 2.552, 1.6], [2.918, 1.738, 5.435], [0.231, 8.899, 2.469], [9.217, 6.209, 2.322], [2.828, 6.928, 10.808], [6.717, 7.568, 2.451], [10.604, 4.175, 8.669], [6.689, 10.954, 2.559], [8.117, 2.489, 0.712], [3.25, 4.372, 6.301], [9.79, 1.309, 9.394], [4.484, 7.385, 8.471], [4.879, 2.595, 7.966], [6.588, 7.535, 10.712], [9.048, 0.721, 6.457], [4.853, 6.71, 5.734], [2.376, 0.017, 10.621], [3.858, 4.466, 0.626], [2.132, 8.859, 9.001], [2.487, 6.712, 7.157], [6.01, 1.21, 5.911], [0.65, 0.14, 5.145], [10.634, 5.341, 4.363], [9.805, 7.797, 8.465], [9.918, 9.017, 6.041], [7.428, 10.236, 10.333], [7.968, 3.9, 3.223], [4.497, 5.618, 2.951], [2.83, 9.812, 5.693], [0.749, 1.825, 11.061], [3.194, 4.871, 9.074], [3.461, 8.295, 3.078], [4.704, 9.435, 10.431], [9.161, 8.379, 0.613], [7.789, 2.917, 8.284], [9.23, 3.602, 5.766], [1.045, 1.873, 7.797], [10.792, 9.925, 10.365], [1.101, 4.762, 0.351]]}}, "run_times": ["melt and quench on the learned potential PET-MAD-S 1.6 (with VASP's single points, to correct its pressure), 6 runs (97 to 102 atoms): 5,426 to 6,473 s each on 4 vCPUs (AMD EPYC).", "r²SCAN+rVV10 relaxation in VASP, 6 runs (97 to 102 atoms): 920 to 6,415 s each on 16 vCPUs (AMD EPYC, Intel Xeon).", "r²SCAN response to a field in VASP, 4 runs (97 to 102 atoms): 1,838 to 2,781 s each on 16 vCPUs (AMD EPYC, Intel Xeon).", "r²SCAN+rVV10 force constants in VASP, 4 runs (97 to 102 atoms): 1,444 to 3,724 s each on 16 vCPUs (AMD EPYC).", "r²SCAN+rVV10 elastic constants in VASP, 6 runs (97 to 102 atoms): 2,029 to 3,920 s each on 16 vCPUs (AMD EPYC, Intel Xeon).", "HSE06 levels in VASP, 4 runs (97 to 102 atoms): 193 to 536 s each on 16 vCPUs (AMD EPYC).", "r²SCAN optical spectrum in VASP, 4 runs (97 to 102 atoms): 761 to 1,606 s each on 16 vCPUs (AMD EPYC)."]}